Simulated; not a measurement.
{"formula": "CsScSiS4", "space_group": "P2_1/m", "property": "refractive index and optical absorption", "method": {"name": "r²SCAN+rVV10 by independent particles, moved to HSE06's gap, without excitons, local fields, phonons or spin–orbit coupling", "program": "dft", "known_error": "In our tests on 54 crystals with direct gaps over 1.2 eV, it missed the refractive index measured below the gap by 3% on average, while Abbe numbers were about a quarter too high, and absorption near the edge was often only half the measured."}, "notes": ["The onsets share the error of HSE06's gap. In our tests on 150 semiconductors to which it gave 1 to 4 eV, HSE06 missed the measured gap by 0.3 eV on average, and was up to about 1 eV too narrow in ionic ones.", "Coordinates of k are in the reciprocal axes of the conventional cell.", "The remaining notes are on the crystal's structure and ground state.", "The gap in r²SCAN+rVV10 is typically 20 to 30% too narrow, by our tests."], "values": {"refractive_index_at_long_wavelengths": 2.2, "electronic_permittivity": 4.86, "refractive_index_at_589_nm": 2.3, "refractive_index_at_589_nm_by_polarisation": {"at 34° from c": 2.25, "along b": 2.29, "at 14° from a": 2.37}, "birefringence_at_long_wavelengths": 0.093, "birefringence_at_589_nm": 0.119, "abbe_number": 16, "onset_of_direct_absorption_at_1_per_μm_eV": 3.2, "onset_above_band_gap_eV": 0.19, "onset_of_direct_absorption_at_10_per_μm_eV": 3.99, "direct_absorption_at_589_nm_per_μm": 0, "efficiency_of_an_ideal_solar_cell_0.5_μm_thick_by_direct_absorption_percent": 2.4}, "structure": {"cell": {"a": 6.105, "b": 6.606, "c": 9.243, "beta": 109.57}, "sites": [["Cs", "2e", 0.2463, 0.25, 0.4442], ["Sc", "2e", 0.2795, 0.25, 0.9558], ["Si", "2e", 0.7244, 0.25, 0.8469], ["S", "2e", 0.9196, 0.25, 0.6986], ["S", "2e", 0.9561, 0.25, 0.0722], ["S", "4f", 0.488, 0.0015, 0.8142]], "relaxed_in": "r²SCAN+rVV10", "starting_structure": "a calculated one from the Alexandria database"}, "ground_state": {"method": "r²SCAN+rVV10", "program": "dft", "energy_above_hull_meV_per_atom": 15, "magnetic_order": "none"}, "notes_on_the_results": {"notes": ["Every transition is moved up by 0.76 eV, which makes the least direct gap 3.05 eV, as in HSE06. The band gap in HSE06 is 3.00 eV, and without phonons nothing is absorbed between the two.", "The transition across r²SCAN+rVV10's least direct gap, at the zone-boundary point k = (0.5, 0, −0.5), is forbidden or nearly so: its Kane energy 2|p|²/m is under 0.01 eV. The first transition at that point whose mean Kane energy is 1 eV or more lies 1.48 eV higher.", "Some polarisation reaches 1 per μm at 3.16 eV, and at 3.87 eV all of them do, a spread of 0.71 eV. The first polarisation lies along b and the last perpendicular to the ab plane, 90° apart.", "Up to 10 eV, the mean ε₂, smoothed by 0.1 eV, has peaks of 4.7 at 5.1 eV and 5.8 at 7.4 eV.", "Sunlight (AM1.5G) offers 1.8 mA/cm² above the band gap of 3.00 eV, of which a film 500 nm thick on a mirror, with no reflection at its front, absorbs 1.0. With only the radiative loss of a perfect absorber with that gap, a film's efficiency would be 2.4%."]}, "run_times": {"this_property": ["HSE06 single point with band energies (14 atoms, 24 k-points, bands at 4 k-points): 8 s on 16 vCPUs (AMD EPYC).", "r²SCAN+rVV10 single point with independent-particle optics (14 atoms, 60 k-points, 123 bands, k·p interpolation between the k-points): 1.7 min on 4 vCPUs (Intel Xeon).", "r²SCAN+rVV10 single point with independent-particle optics (14 atoms, 60 k-points, 1 k-point for the optics, 35 empty bands): 35 s on 4 vCPUs (Intel Xeon).", "Together these used 11 vCPU-minutes."]}}